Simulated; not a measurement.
{"fragment": "Al(CH3CH(CH2)CH3)", "formula": "AlC4H9", "abbreviations": {"CH3CH(CH2)CH3": "isobutyl, C4H9"}, "face": "CoAl(110)", "about": "Part of a network of reactions for the thermal atomic layer deposition of CoAl on itself. The slab was cut from the crystal at rev-vdW-DF2's lattice (a = 2.839 Å), and is 6.2 Å thick, with its lowest 50% of atoms held and Al and Co outermost. It's the face that NiAl and RhAl have lowest in rev-vdW-DF2, and its surface energy is 5% above that of CoAl's own lowest, (210), at the middle of the film's range of chemical potentials. In rev-vdW-DF2's tests of this slab with Cl, CO and an adatom, a finer k-mesh than the energies' moved an energy of adsorption by up to 0.02 eV (0.8%), a wider cell (where the site was the same) by 0.006 eV (0.3%), and more held layers by 0.04 eV (1.9%), where the percentages are of those energies' mean size. The clean slab has no moment in rev-vdW-DF2, but r²SCAN+rVV10 has a magnetic state that is 41 meV an atom lower, which isn't used.", "method": "Plane-wave PAW DFT. rev-vdW-DF2 made the structures and vibrations, from starts that learned potentials proposed, and r²SCAN+rVV10, optB88-vdW and RPBE are single points on those structures. optB88-vdW is close kin to rev-vdW-DF2, so their agreement shows little, and RPBE has no dispersion, so it binds large fragments too weakly. A star marks what is adsorbed. Each fragment is alone in its cell on a clean face, where a film that grows is crowded and rough. Energies are electronic, with no zero-point energy unless they say so. The slab is Al32Co32, with its lowest 32 atoms held, in a cell of 0.91 nm² by 25 Å, with a dipole correction. Its k-mesh is 2×2 shifted for structures and 3×3 shifted for energies, which are extrapolated from a Gaussian smearing of 0.2 eV. Each energy had a search for lower electronic states. rev-vdW-DF2's also tested for a magnet, and the other methods have spin only where it found one. Free molecules and solids were relaxed in rev-vdW-DF2 too, in cells and meshes of their own, and each method has one cutoff for them and the slab. Atoms count as bonded within 1.22 times the sum of their covalent radii plus 0.1 Å, and hollows of different stacking aren't told apart. Wavenumbers are with the slab held still, so by the reduced mass the stretch of a bond to one of its atoms is too low, by up to about half where that atom is much the lighter.", "search": "The learned potential PET-MAD relaxed 64 starts, which were made by docking it at random sites. It then tried 32 changes to the lowest. Another learned potential relaxed 96 more starts. DFT relaxed 4 of the proposed structures.", "known_errors": ["Against 9 binding energies of H, O and small molecules on Ru, Rh and Ir, derived from measurements, the mean absolute error was 0.33 eV (29% of the mean size) in rev-vdW-DF2, 0.49 (43%) in r²SCAN+rVV10, 0.33 (29%) in optB88-vdW and 0.29 (25%) in RPBE. In rev-vdW-DF2, all of them were too strong. RPBE's error is mostly that of NH₃ and two alkanes, which it binds too weakly or not at all. In rev-vdW-DF2, 7 differences between them of over 0.2 eV (0.61 on average) were 25% off, and 100% had the right sign. So rev-vdW-DF2 missed our pass mark (0.2 eV and 25%, with differences under 50% off and 85% right in sign). Trends between faces are barely tested. No measured case had a halogen, a precursor or a large ligand, or was on Mo or a compound.", "In all 26 whole reactions that were checked against tabulated enthalpies (of metal halides, carbonyls and RuO₄), all four methods put the way from the gaseous precursor to the film too far uphill, by a mean 1.6 to 1.9 eV a molecule (47% to 57% of the mean size). Their spread doesn't show this error, and how it's shared among the steps is unknown.", "A random 75 early fragments were searched again, about three times as hard and from another seed. In rev-vdW-DF2 that found a state over 0.1 eV lower (3% of a mean formation energy) in 6 of them, by at most 0.8 eV. The larger ones among them had had about 50 to 65 starts on PET-MAD, where later ones have 112."], "formation_energy_eV": {"reaction": "Al(solid) + 4 CH4(g) → Al(CH3CH(CH2)CH3)* + 3.5 H2(g)", "rev-vdW-DF2": 0.87, "r²SCAN+rVV10": 1.06, "optB88-vdW": 0.75, "RPBE": 1.93, "range": "1.18 eV, 102% of their mean size (0.31 eV without RPBE)", "signs": "agree"}, "in_rev-vdW-DF2": {"bonded": "Al to 2 Al and 2 Co", "bonds_to_the_slab_Å": {"Al1–Co(s)": [2.37, 2.38], "Al1–Al(s)": [2.78, 2.78]}, "own_bonds_Å": {"Al1–C2": 1.98, "C2–C5": 1.54, "C5–C7": 1.53, "C5–C11": 1.53}, "bader_charge_e": 0.88, "bader_charges_e": {"Al1": 1.58, "C2": -0.69, "C5": 0.09, "C7": 0.01, "C11": 0.01}, "work_function_eV": {"clean": 5.0, "with_it": 4.56}, "d_band_centre_of_the_bonded_atoms_when_clean_eV": -0.72, "largest_move_of_a_slab_atom_Å": 0.1, "wavenumbers_cm-1": "12 41 51 86 90 156 193 230 243 277 340 362 485 602 632 786 896 940 945 991 998 1151 1159 1177 1288 1315 1350 1365 1386 1428 1438 1446 1454 2876 2902 2903 2916 2943 2971 2979 2998 3001", "structure_Å": "Al1 0.00 0.00 1.77; C2 -0.06 -0.02 3.75; H3 -0.36 -1.04 4.04; H4 -0.89 0.64 4.04; C5 1.24 0.38 4.48; H6 1.06 0.27 5.57; C7 2.39 -0.55 4.11; H8 3.30 -0.31 4.69; H9 2.65 -0.45 3.04; H10 2.14 -1.61 4.30; C11 1.60 1.84 4.21; H12 2.50 2.14 4.78; H13 0.78 2.52 4.50; H14 1.82 2.01 3.14; Al(s) 1.69 -1.20 -0.08; Al(s) -1.69 1.19 -0.08; Co(s) -0.81 -1.14 -0.15; Co(s) 0.80 1.13 -0.15"}, "run_times": ["a search for a fragment's poses with the learned potential PET-MAD (78 atoms): 269 s on 16 vCPUs (AMD EPYC).", "relaxations with a learned potential, and not DFT (78 atoms): 17 s on one shared H100.", "rev-vdW-DF2 relaxation of a slab, 5 runs (64 to 78 atoms): 17 to 224 s each on 16 vCPUs (AMD EPYC).", "rev-vdW-DF2 single point on a slab, with a search for lower electronic states, 3 runs (64 to 78 atoms): 11 to 402 s each on 16 vCPUs (AMD EPYC).", "r²SCAN+rVV10 single point on a slab, with a search for lower electronic states, 2 runs (64 to 78 atoms): 66 to 181 s each on 16 vCPUs (AMD EPYC, Intel Xeon).", "optB88-vdW single point on a slab, with a search for lower electronic states, 2 runs (64 to 78 atoms): 23 to 54 s each on 16 vCPUs (AMD EPYC).", "RPBE single point on a slab, with a search for lower electronic states, 2 runs (64 to 78 atoms): 18 to 47 s each on 16 vCPUs (AMD EPYC).", "rev-vdW-DF2 force constants of an adsorbate by finite differences in the DFT code, 3 runs (78 atoms): 324 to 443 s each on 16 vCPUs (AMD EPYC)."]}